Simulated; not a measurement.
{"formula": "CaPtIn6", "space_group": "P4/mmm", "property": "orbital make-up of the electronic states", "method": {"name": "r²SCAN, with Löwdin's projections of the states", "program": "our DFT code", "known_error": "In our tests on 61 crystals, our DFT code and VASP agreed within 0.05 eV on a centre and 1 point on a share nine times in ten, but another choice of orbitals often changes a share by 10 to 60% of itself, and typically moves a centre by 0.1 eV, or by 0.3 for an early metal's d and 0.7 for a metal's p."}, "notes": ["Our DFT code projects the states on free atoms' orbitals, made orthogonal by Löwdin's method, and our own script averages over energy, so counts and shares are approximate.", "A shell's centre is the mean energy of the middle 80% of its filled states, over all its element's atoms, and its marks are the means around their 10% and 90% points. Its count includes its share of the bonds, so a formally empty shell has one too.", "Energies are from the Fermi level, and states are counted down to −12 eV, or −17 for In 5s and In 5p. A shell may have gaps between its marks, so its centre is a mean and needn't be a level. Weight in a distant band can pull a mark far out, and the centre too.", "Densities of states are of both spins, and are converged to about 5%, except beside narrow peaks and in dips. Those at the Fermi level are averaged over about 0.1 eV, so beside a steep edge they take in its tail.", "The rest of the states lies in shells that aren't named, such as most elements' outer s, or in no orbital, as between the atoms. Most metals' empty p shells aren't projected on, so their neighbours' counts and shares take in part of that weight.", "The empty d shell of Ca is projected on for the shares, and not for the counts.", "The d shell of Ca is wide enough to take in part of the neighbours' states, so its weight at the Fermi level can be too high.", "These states are calculated without spin–orbit coupling, which would split In 5p and Pt 5d."], "structure": {"cell": {"a": 4.572, "c": 9.682}, "sites": [["Ca", "1a", 0, 0, 0], ["Pt", "1b", 0, 0, 0.5], ["In", "2h", 0.5, 0.5, 0.1422], ["In", "4i", 0, 0.5, 0.3363]], "relaxed_in": "r²SCAN", "starting_structure": "a calculated one from the Open Quantum Materials Database"}, "values": {"filled_shells": {"Pt 5d": {"electrons_per_atom": 9.0, "centre_eV": -3.66, "lower_mark_eV": -5.1, "upper_mark_eV": -2.2}, "In 5s": {"electrons_per_atom": 1.1, "centre_eV": -5.95, "lower_mark_eV": -8.9, "upper_mark_eV": -1.8}, "In 5p": {"electrons_per_atom": 2.2, "centre_eV": -3.29, "lower_mark_eV": -7.6, "upper_mark_eV": -0.7}}, "states_at_the_fermi_level_per_eV_per_atom": 0.31, "mean_states_per_eV_per_atom_in_ranges_from_the_fermi_level": {"−1.5 to 0 eV": 0.38, "−0.3 to 0 eV": 0.33, "0 to 0.3 eV": 0.29, "0 to 1.5 eV": 0.38}, "shares_at_the_fermi_level_percent": {"In 5p": 68, "In 5s": 12, "Ca 3d": 9, "Pt 5d": 6, "the rest": 5}, "states_at_the_fermi_level_per_eV_per_atom_of_its_element": {"Ca 3d": 0.22, "Pt 5d": 0.14, "In 5s": 0.05, "In 5p": 0.28}}, "ground_state": {"method": "r²SCAN", "program": "our DFT code", "energy_above_hull_meV_per_atom": 38, "magnetic_order": "none"}, "notes_on_the_results": {"notes": ["Within 1.5 eV of the Fermi level the density of states, per eV and atom and averaged over about 0.1 eV, is highest (0.63) at +1.45 eV. Within 1.5 eV of the Fermi level it is lowest (0.22) at +0.50 eV."]}, "run_times": {"this_property": ["Our DFT code, r²SCAN single point with density of states, 2 runs (8 atoms, 256 k-points, 1,372-point k-mesh for the density of states): 13 to 15 s each on 16 vCPUs (AMD EPYC).", "Of these, the runs added for the analysis of the shells (methods run: r²SCAN) used 3.5 vCPU-minutes.", "Of these, the runs added for the analysis of the Fermi level (methods run: r²SCAN) used 4.0 vCPU-minutes.", "A calculation may also rest on runs that weren't added for it."]}}